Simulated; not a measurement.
{"formula": "Mn5Sn", "space_group": "Cmmm", "property": "altermagnetism and spin splitting", "method": {"name": "r²SCAN", "program": "dft", "known_error": "Its classing of a given order agreed with a second analysis for all 137 antiferromagnets in our tests, so it is as sure as the calculated order and structure."}, "notes": ["These values belong to the calculated collinear order, which may well not be the real one, and another order would have others.", "The values leave out spin–orbit coupling.", "The remaining notes are on the crystal's structure and ground state.", "r²SCAN can give a metal moments that are too large, or that the real one lacks, and can choose the wrong order.", "r²SCAN's large moments on Mn made several metals' volumes over 5% too large in our tests."], "structure": {"cell": {"a": 4.06, "b": 11.736, "c": 4.064}, "sites": [["Mn", "2a", 0, 0, 0], ["Mn", "4i", 0, 0.3273, 0], ["Mn", "4j", 0, 0.1759, 0.5], ["Sn", "2c", 0.5, 0, 0.5]], "relaxed_in": "r²SCAN", "starting_structure": "a calculated one from the Alexandria database"}, "values": {"is_altermagnet": false, "largest_spin_moment_within_a_sphere_μB": 4.06}, "ground_state": {"method": "r²SCAN", "program": "dft", "energy_above_hull_meV_per_atom": 0, "magnetic_order": "antiferromagnetic"}, "notes_on_the_results": {"notes": ["In the calculated order, spins are opposed in all of the Mn3–Mn3 pairs at 2.67 Å and in all of the Mn2–Mn3 pairs at 2.70 Å. An element's sites are numbered as they come in the structure. The real crystal's pattern can be another.", "It isn't an altermagnet, since a translation takes one spin's atoms to the other's, which makes the two spins' bands the same at every k-point. None of the orders that were searched is one."]}}